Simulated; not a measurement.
{"formula": "Ca3MgNp2N6", "space_group": "C2/m", "property": "magnetic ordering temperature, exchange couplings and magnons", "method": {"name": "r²SCAN fit to collinear orders' energies, with a classical Monte Carlo", "program": "The DFT code and UppASD 6.0.2", "known_error": "Our tests had too few crystals with such spins to give its error."}, "notes": ["The couplings are from the energies of collinear orders, with the relaxed crystal held. 19 runs were made, in cells of up to 24 atoms. The k-meshes have 54 to 108 points.", "The Curie–Weiss temperature is much rougher than an ordering temperature, and can have the wrong sign where couplings compete.", "With the same couplings, quantum spins S would have mean-field and Curie–Weiss temperatures (S + 1)/S times as large as these classical ones.", "The remaining notes are on the crystal's structure and ground state.", "A partly filled 5f shell has several states in r²SCAN, and a calculation can end in one that is up to 0.1 eV per atom above the lowest, with another gap and another ranking of the magnetic orders.", "The ground state's moments on neptunium are the spins alone, without the orbital moments that spin–orbit coupling brings. The real moments on neptunium, and their order, may be quite different, or they may vanish.", "r²SCAN puts the filled 5f levels of neptunium too high and the empty ones too low, so the real gap may be much wider than r²SCAN's.", "The ground state's two gaps alone don't show whether spin–orbit coupling has inverted the bands.", "With spin–orbit coupling a gap in r²SCAN is usually too narrow, unless the bands are inverted, so it needn't be nearer the real one than the gap without.", "r²SCAN can choose the wrong magnetic order, or give one to a crystal that really has none."], "caution": "Some of these results are doubtful; see the notes after them.", "structure": {"cell": {"a": 14.283, "b": 3.537, "c": 7.02, "beta": 105.72}, "sites": [["Ca", "2a", 0, 0, 0], ["Ca", "4i", 0.3371, 0, 0.6578], ["Mg", "2c", 0, 0, 0.5], ["Np", "4i", 0.3372, 0, 0.182], ["N", "4i", 0.159, 0, 0.5955], ["N", "4i", 0.1832, 0, 0.082], ["N", "4i", 0.4839, 0, 0.2418]], "relaxed_in": "r²SCAN", "starting_structure": "a calculated one from the Alexandria database"}, "values": {"curie_temperature_K": null}, "ground_state": {"method": "r²SCAN", "program": "dft", "energy_above_hull_meV_per_atom": 29, "magnetic_order": "ferromagnetic"}, "notes_on_the_results": {"notes": ["Because of the f moments of Np, none of the figures below is given as a value.", "They are fitted to E = −Σ J e·e over pairs of unit vectors, so a positive J favours parallel spins. There are 7 couplings, out to 6.9 Å, which take in those of longer bonds. Of the couplings, 2 are too small to tell from none, and taken as none. The fit has no separate term for one bond within that reach, at 6.12 Å, so its coupling is either missing or taken in by others. The model lacks a coupling between spins two steps apart along a row of neighbours, at 7.1 Å, which no order in a merely doubled cell can show. The fit misses the energies by 0.57 meV per spin, where those energies span 17 meV per spin. So large a misfit could hide weak couplings that matter, so the results are rough. The spins are Np 2.0 μB, by the orders' net moments. Spin–orbit coupling is left out, and the functional describes the f moments of Np badly, so what follows may be far from the truth.", "The chief couplings in meV, each with the first atom's number of such neighbours: Np–Np +5.91 (2 at 3.53 Å), +3.32 (2 at 3.53 Å), +0.79 (1 at 5.51 Å), +0.78 (1 at 5.88 Å), +0.55 (2 at 5.94 Å).", "All of one atom's couplings add up to: Np +21.1 meV.", "In the model this order is stable against every small turn, so no spiral, canting or other order lies lower. But the coupling that the model lacks, two steps along a row, can turn such an order into a spiral, and usually lowers the ordering temperature. So a spiral isn't ruled out for the crystal.", "In a classical Monte Carlo (UppASD) it orders at 47 K, against 82 K in mean field. The Curie–Weiss temperature is +82 K for these classical spins.", "Magnons, by UppASD's linear spin-wave theory without anisotropy: their band is 35 meV wide, and the stiffness D of ħω = Dq² is 44 meV Å², the geometric mean of three principal values that run from 29 to 86. That is an exchange stiffness A of 0.42 pJ/m."]}, "run_times": {"this_property": ["r²SCAN single point, 2 runs (12 atoms, 108 k-points, spin-polarised): 91 s to 2.5 min each on 4 vCPUs (Intel Xeon).", "r²SCAN single point, 17 runs (24 atoms, spin-polarised): from 16 s (54 k-points) to 94 s (4×4×4 k-mesh) on 16 vCPUs, summing to 13 min.", "UppASD, classical Heisenberg Monte Carlo temperature scan with the model's ground state and spin waves (2 spins and 8 couplings per cell, supercells of some thousands of spins): 26 s on 16 vCPUs (AMD EPYC).", "Together these used 3.8 vCPU-hours."]}}